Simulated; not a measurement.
{"material": "amorphous Ta₀.₇Ti₀.₃O₂.₃₅ on monolayer MoS₂", "family": "amorphous insulators on monolayer channels", "design": {"channel": "MoS2", "host": "Ta", "guest": "Ti", "share": 0.3, "nitrogen": 0}, "what": "one periodic stack of amorphous Ta₀.₇Ti₀.₃O₂.₃₅ and monolayer MoS₂, with two interfaces", "formula": "Mo12Ta24Ti10H8O84S24", "method": "A stack is periodic, with one perfect trigonal prismatic sheet of 12 formula units between the two faces of a film of the insulator. The film was melted and quenched alone by the learned potential PET-MAD, with every mass set to 25 u, and four hydrogens on each face, which extra anions balance (two H₂O in an oxide). Restraints kept it within 21 Å, the anions apart, and each hydrogen on an anion near its face. That potential, with D3's dispersion, laid the sheet on the film and set the stack's height. Then r²SCAN+rVV10 relaxed its atoms for up to about eight steps at Γ, and r²SCAN at one other k-point lined up the sheet and the film's middle by the potentials at their atoms. The insulator's edges are medians over 6 cells of the glass alone, which PET-MAD quenched and r²SCAN relaxed. They are from PBE0 with 1/ε∞ of exact exchange, in one snapshot of PET-MAD's zero-point and 300 K vibrations. The sheet is cut from the 2H crystal, as r²SCAN+rVV10 relaxes that. Its edges are the free sheet's in HSE06, each moved as spin–orbit coupling moves r²SCAN's. The code is our DFT code, but for the crystal, the spin–orbit shifts and the glass's ε∞, which are VASP's.", "check_against_measurements": {"summary": "This method failed its check, against 20 barriers for holes by photoemission on MoS₂ and WS₂ of one or more layers. A change of insulator was 1.31 eV off (root mean square), where 0.5 was allowed and predicting no change gives 1.28. The values were 1.0 eV off, and the worst, one each of TiO₂ and ZnO, 2.5 eV. Three changes of channel on silica were 0.95 eV off, against 0.57. Six conduction edges by internal photoemission were from 0.4 eV too low to 1.4 eV too high. These figures are from before hydrogen was tethered to the anions in the melt. The channel's gap, which the barrier for electrons subtracts, is unchecked, as are the density, the permittivity and the bonds.", "properties": {}}, "caveats": ["The barriers rest on the dipoles of the film's faces, which the potential and the assumed amount of hydrogen set, and the standard errors leave that out. The potential feels no long-range field, and nothing keeps a film unpolarised. So a stack's barriers are for the film's middle, between faces whose own can differ by 2 eV. An insulator that is grown on a sheet may meet it quite differently, and its screening of the sheet's gap isn't included.", "A stack has a gap if r²SCAN gives it over 0.3 eV at its one k-point. The others are averaged in, and the mean is unsound if they are the majority.", "By our own rule, a cell is partly crystallised if its cations' strongest Bragg peak is over half a perfect crystal's. Glassy ones have 0.15 to 0.4 of it, and some lie between.", "The hybrid's gaps of these glasses can miss those of real films by about 2 eV either way. Silica's is 9.9 eV against a measured 8.9 (Afanas'ev and Stesmans, 2000).", "The quick quench leaves defects in some films, such as molecules of water, or silicon with under four anions."], "this_stack": {"electron_barrier_ev": 1.121, "hole_barrier_ev": 1.989, "r2scan_gap_at_one_k_point_ev": 2.12}, "mean_of_all_stacks": {"electron_barrier_ev": 0.908, "hole_barrier_ev": 2.202, "percent_with_a_gap": 100.0}, "partly_crystallised": false, "strongest_bragg_peak_of_the_cations": 0.344, "closest_pair_across_without_hydrogen": {"atoms": "S–O", "angstrom": 3.01}, "hydrogens_on_no_anion": 0, "quench_ps": 14.4, "structure_from_learned_potential": {"lattice_angstrom": [[11.0, 0.0, 0.0], [-5.5, 9.526, 0.0], [0.0, 0.0, 24.778]], "sites_fractional": [["Mo", 0.1694, 0.6657, 0.0625], ["S", 0.8354, 0.3316, 0.9992], ["S", 0.8365, 0.3313, 0.1238], ["Mo", 0.3352, 0.9981, 0.063], ["S", 0.003, 0.667, 0.0001], ["S", 0.0022, 0.665, 0.1251], ["Mo", 0.1693, 0.1654, 0.0628], ["S", 0.8365, 0.8327, 0.0008], ["S", 0.8354, 0.8318, 0.1263], ["Mo", 0.3357, 0.4998, 0.0619], ["S", 0.0009, 0.1636, 0.0005], ["S", 0.0032, 0.1667, 0.1256], ["Mo", 0.5014, 0.8313, 0.0629], ["S", 0.1692, 0.4997, 0.9993], ["S", 0.1695, 0.4991, 0.125], ["Mo", 0.5025, 0.3326, 0.062], ["S", 0.1686, 0.9981, 0.0003], ["S", 0.1691, 0.9993, 0.1259], ["Mo", 0.6688, 0.6661, 0.0629], ["S", 0.3354, 0.3323, 0.9994], ["S", 0.3368, 0.335, 0.1242], ["Mo", 0.835, 0.9979, 0.0635], ["S", 0.5027, 0.6667, 0.9998], ["S", 0.5011, 0.6649, 0.1254], ["Mo", 0.6683, 0.1643, 0.0622], ["S", 0.3359, 0.8323, 0.0], ["S", 0.3352, 0.8317, 0.1257], ["Mo", 0.8361, 0.499, 0.0621], ["S", 0.5015, 0.1647, 0.9998], ["S", 0.5028, 0.1667, 0.1252], ["Mo", 0.0025, 0.8324, 0.0633], ["S", 0.6696, 0.5006, 1.0], ["S", 0.6696, 0.4987, 0.1244], ["Mo", 0.0035, 0.3325, 0.062], ["S", 0.6686, 0.9973, 0.0002], ["S", 0.6676, 0.9986, 0.1257], ["Ta", 0.4974, 0.3835, 0.6505], ["O", 0.964, 0.0043, 0.6842], ["O", 0.8901, 0.7187, 0.6839], ["Ti", 0.6644, 0.7992, 0.5357], ["Ti", 0.4622, 0.4959, 0.7606], ["O", 0.4564, 0.1698, 0.3133], ["O", 0.0563, 0.0686, 0.3198], ["O", 0.5398, 0.0429, 0.4037], ["O", 0.8147, 0.8421, 0.7773], ["O", 0.3221, 0.2276, 0.8425], ["O", 0.2664, 0.3166, 0.322], ["Ta", 0.4712, 0.9503, 0.8075], ["O", 0.0099, 0.2215, 0.5058], ["O", 0.7521, 0.0314, 0.6634], ["O", 0.0363, 0.7777, 0.7827], ["Ta", 0.1456, 0.0015, 0.4414], ["O", 0.9932, 0.4896, 0.7902], ["O", 0.3997, 0.079, 0.7706], ["O", 0.9169, 0.2544, 0.6052], ["O", 0.7525, 0.2836, 0.3313], ["O", 0.239, 0.4881, 0.6216], ["Ti", 0.6044, 0.0413, 0.539], ["O", 0.1904, 0.9421, 0.2871], ["O", 0.4647, 0.3687, 0.578], ["O", 0.343, 0.2348, 0.6823], ["Ta", 0.7642, 0.4078, 0.4804], ["O", 0.2776, 0.7425, 0.272], ["O", 0.9727, 0.213, 0.7901], ["O", 0.0239, 0.4008, 0.2926], ["O", 0.5961, 0.3731, 0.8857], ["O", 0.5274, 0.7669, 0.4776], ["Ta", 0.1207, 0.6818, 0.516], ["O", 0.2705, 0.3905, 0.7756], ["Ta", 0.4292, 0.8532, 0.4344], ["O", 0.0894, 0.1964, 0.8816], ["Ta", 0.1548, 0.3942, 0.3404], ["O", 0.4198, 0.0323, 0.6646], ["Ti", 0.123, 0.6787, 0.7723], ["Ti", 0.5767, 0.113, 0.3368], ["O", 0.5028, 0.5356, 0.6872], ["Ta", 0.1629, 0.7751, 0.3172], ["Ta", 0.8063, 0.3435, 0.6258], ["Ta", 0.8647, 0.3032, 0.7748], ["O", 0.2561, 0.7064, 0.4621], ["Ta", 0.8785, 0.4567, 0.3011], ["O", 0.5346, 0.383, 0.7734], ["O", 0.7844, 0.4092, 0.5568], ["O", 0.5174, 0.697, 0.2695], ["O", 0.1063, 0.1941, 0.6018], ["O", 0.0148, 0.6011, 0.3583], ["Ta", 0.8944, 0.1556, 0.4457], ["O", 0.0572, 0.7422, 0.5794], ["O", 0.9436, 0.5907, 0.4696], ["Ta", 0.9182, 0.0683, 0.623], ["O", 0.2687, 0.0933, 0.3862], ["O", 0.7363, 0.0239, 0.4991], ["O", 0.0436, 0.3045, 0.4019], ["Ti", 0.0395, 0.712, 0.6505], ["O", 0.0098, 0.6494, 0.2603], ["O", 0.2573, 0.1571, 0.4898], ["O", 0.6356, 0.1468, 0.6033], ["O", 0.5811, 0.8868, 0.8435], ["O", 0.0662, 0.49, 0.5359], ["O", 0.1535, 0.6848, 0.7033], ["O", 0.0276, 0.844, 0.3798], ["Ta", 0.4952, 0.241, 0.8293], ["O", 0.8431, 0.9571, 0.8786], ["O", 0.6983, 0.2553, 0.8096], ["O", 0.1271, 0.0622, 0.7672], ["O", 0.3006, 0.7845, 0.8043], ["O", 0.2832, 0.7279, 0.5675], ["O", 0.5625, 0.3044, 0.4918], ["O", 0.5202, 0.7788, 0.3837], ["O", 0.7887, 0.5659, 0.3258], ["O", 0.5451, 0.6479, 0.7999], ["O", 0.1442, 0.8608, 0.4824], ["O", 0.5336, 0.655, 0.5795], ["Ta", 0.1494, 0.2151, 0.8068], ["O", 0.546, 0.9602, 0.299], ["O", 0.306, 0.8332, 0.3706], ["O", 0.4434, 0.7788, 0.6729], ["Ti", 0.3062, 0.061, 0.7064], ["O", 0.8325, 0.9179, 0.576], ["Ta", 0.8987, 0.9342, 0.355], ["O", 0.551, 0.57, 0.3556], ["Ti", 0.6381, 0.6348, 0.2922], ["O", 0.4524, 0.9693, 0.4983], ["O", 0.3021, 0.2007, 0.233], ["O", 0.7964, 0.8192, 0.2974], ["Ta", 0.3834, 0.6708, 0.6088], ["O", 0.6944, 0.6737, 0.8891], ["O", 0.7174, 0.4939, 0.4235], ["Ta", 0.406, 0.3361, 0.5031], ["O", 0.5565, 0.894, 0.5848], ["O", 0.6999, 0.6913, 0.495], ["Ta", 0.5632, 0.979, 0.663], ["O", 0.5725, 0.9921, 0.7414], ["Ti", 0.4359, 0.7669, 0.3102], ["O", 0.9857, 0.0243, 0.4375], ["O", 0.782, 0.7554, 0.4013], ["O", 0.459, 0.4725, 0.4492], ["O", 0.2826, 0.5757, 0.349], ["O", 0.8202, 0.2849, 0.7037], ["O", 0.1421, 0.9095, 0.6855], ["Ta", 0.5856, 0.6588, 0.4249], ["O", 0.8035, 0.2715, 0.455], ["Ta", 0.2684, 0.1397, 0.3062], ["O", 0.5937, 0.5036, 0.2397], ["O", 0.9493, 0.5187, 0.644], ["O", 0.2825, 0.4077, 0.5254], ["Ta", 0.1173, 0.3561, 0.5624], ["O", 0.7873, 0.4099, 0.2312], ["Ta", 0.7025, 0.8087, 0.8397], ["Ta", 0.9685, 0.8703, 0.7329], ["O", 0.8109, 0.0368, 0.3803], ["O", 0.6558, 0.3723, 0.6598], ["Ti", 0.8761, 0.6411, 0.3932], ["O", 0.4734, 0.0693, 0.8634], ["H", 0.3659, 0.2982, 0.2247], ["H", 0.0323, 0.6571, 0.2224], ["H", 0.7231, 0.3119, 0.2245], ["H", 0.655, 0.4646, 0.2342], ["H", 0.638, 0.5725, 0.8853], ["H", 0.1556, 0.2017, 0.9083], ["H", 0.6879, 0.3921, 0.8966], ["H", 0.9271, 0.0454, 0.888]]}, "structure_after_r2scan": {"lattice_angstrom": [[11.0, 0.0, 0.0], [-5.5, 9.526, 0.0], [0.0, 0.0, 24.778]], "sites_fractional": [["Mo", 0.2583, 0.7084, 0.0652], ["S", 0.9246, 0.3743, 0.0017], ["S", 0.926, 0.3753, 0.1278], ["Mo", 0.4237, 0.0409, 0.065], ["S", 0.0914, 0.7083, 0.002], ["S", 0.091, 0.7081, 0.1278], ["Mo", 0.2584, 0.2075, 0.0655], ["S", 0.9245, 0.8755, 0.0016], ["S", 0.9237, 0.8746, 0.128], ["Mo", 0.4246, 0.5422, 0.0652], ["S", 0.0928, 0.2082, 0.0026], ["S", 0.0915, 0.2083, 0.1284], ["Mo", 0.5909, 0.8756, 0.0653], ["S", 0.2582, 0.5421, 0.0021], ["S", 0.2581, 0.5416, 0.1283], ["Mo", 0.5915, 0.3759, 0.0649], ["S", 0.2575, 0.0411, 0.0018], ["S", 0.2573, 0.0401, 0.1282], ["Mo", 0.7576, 0.7091, 0.0643], ["S", 0.4241, 0.3751, 0.0022], ["S", 0.4247, 0.3754, 0.1277], ["Mo", 0.9243, 0.0415, 0.0651], ["S", 0.5901, 0.7094, 0.0021], ["S", 0.5918, 0.709, 0.1281], ["Mo", 0.7587, 0.2087, 0.0652], ["S", 0.4243, 0.8749, 0.0019], ["S", 0.4243, 0.875, 0.1284], ["Mo", 0.9243, 0.5411, 0.0647], ["S", 0.5917, 0.2084, 0.0023], ["S", 0.5907, 0.2082, 0.1279], ["Mo", 0.0907, 0.875, 0.0649], ["S", 0.7577, 0.5415, 0.0015], ["S", 0.7583, 0.5438, 0.127], ["Mo", 0.0917, 0.3752, 0.0649], ["S", 0.7578, 0.042, 0.0021], ["S", 0.7581, 0.042, 0.1283], ["Ta", 0.4696, 0.3683, 0.6486], ["O", 0.9461, 0.9884, 0.6796], ["O", 0.8623, 0.706, 0.6803], ["Ti", 0.6341, 0.77, 0.5386], ["Ti", 0.4196, 0.4744, 0.7592], ["O", 0.4382, 0.1633, 0.3154], ["O", 0.0367, 0.0616, 0.3183], ["O", 0.5216, 0.0357, 0.4048], ["O", 0.774, 0.8169, 0.7723], ["O", 0.2806, 0.204, 0.8395], ["O", 0.2459, 0.3101, 0.3235], ["Ta", 0.4417, 0.9324, 0.8074], ["O", 0.99, 0.2184, 0.5029], ["O", 0.7326, 0.0133, 0.6636], ["O", 0.0012, 0.7562, 0.7807], ["Ta", 0.1234, 0.9948, 0.4412], ["O", 0.9576, 0.4719, 0.789], ["O", 0.372, 0.0632, 0.7673], ["O", 0.8936, 0.2407, 0.605], ["O", 0.7338, 0.2792, 0.3307], ["O", 0.2041, 0.4708, 0.6238], ["Ti", 0.5792, 0.0249, 0.5404], ["O", 0.1744, 0.9386, 0.2875], ["O", 0.4385, 0.3491, 0.576], ["O", 0.317, 0.2113, 0.6773], ["Ta", 0.7412, 0.4018, 0.4781], ["O", 0.2602, 0.7395, 0.273], ["O", 0.9304, 0.193, 0.7902], ["O", 0.0074, 0.3984, 0.292], ["O", 0.5555, 0.3531, 0.8842], ["O", 0.5176, 0.7636, 0.4789], ["Ta", 0.1011, 0.6724, 0.5157], ["O", 0.2278, 0.3681, 0.7736], ["Ta", 0.4102, 0.8458, 0.4347], ["O", 0.0472, 0.1911, 0.8824], ["Ta", 0.1378, 0.3922, 0.3404], ["O", 0.3899, 0.9973, 0.6594], ["Ti", 0.0903, 0.6597, 0.7714], ["Ti", 0.5589, 0.1073, 0.3378], ["O", 0.4621, 0.5138, 0.6862], ["Ta", 0.1435, 0.7707, 0.318], ["Ta", 0.779, 0.3266, 0.6249], ["Ta", 0.8279, 0.2852, 0.7739], ["O", 0.2378, 0.6956, 0.4626], ["Ta", 0.8609, 0.4512, 0.3003], ["O", 0.495, 0.3638, 0.7719], ["O", 0.7527, 0.3809, 0.5539], ["O", 0.4975, 0.6905, 0.2681], ["O", 0.0826, 0.1801, 0.5977], ["O", 0.9958, 0.5949, 0.3589], ["Ta", 0.8712, 0.1538, 0.4431], ["O", 0.0421, 0.7366, 0.5793], ["O", 0.9214, 0.5844, 0.4702], ["Ta", 0.8961, 0.0537, 0.6201], ["O", 0.2477, 0.0888, 0.3868], ["O", 0.7164, 0.0374, 0.4961], ["O", 0.0258, 0.3036, 0.4009], ["Ti", 0.0122, 0.6976, 0.6499], ["O", 0.9938, 0.6473, 0.2607], ["O", 0.2307, 0.1498, 0.4903], ["O", 0.6107, 0.1259, 0.6057], ["O", 0.548, 0.8653, 0.8426], ["O", 0.0412, 0.4811, 0.5358], ["O", 0.123, 0.6652, 0.7024], ["O", 0.0082, 0.8384, 0.3782], ["Ta", 0.4579, 0.2212, 0.8274], ["O", 0.809, 0.9334, 0.8752], ["O", 0.6572, 0.2338, 0.8063], ["O", 0.0713, 0.036, 0.7723], ["O", 0.2697, 0.7691, 0.8027], ["O", 0.2633, 0.7119, 0.5678], ["O", 0.5374, 0.3006, 0.4867], ["O", 0.5014, 0.771, 0.3852], ["O", 0.7732, 0.563, 0.3249], ["O", 0.5032, 0.6265, 0.7986], ["O", 0.1236, 0.8521, 0.4808], ["O", 0.5072, 0.6281, 0.5825], ["Ta", 0.1094, 0.1974, 0.809], ["O", 0.5281, 0.9533, 0.3007], ["O", 0.2852, 0.8276, 0.3723], ["O", 0.4217, 0.7569, 0.6734], ["Ti", 0.2877, 0.0395, 0.7008], ["O", 0.8078, 0.9052, 0.5718], ["Ta", 0.88, 0.9307, 0.3546], ["O", 0.5351, 0.5657, 0.3542], ["Ti", 0.618, 0.6285, 0.2904], ["O", 0.427, 0.9563, 0.4996], ["O", 0.2942, 0.2049, 0.2349], ["O", 0.7748, 0.812, 0.2983], ["Ta", 0.3559, 0.6479, 0.61], ["O", 0.6689, 0.6497, 0.8835], ["O", 0.6958, 0.4957, 0.4227], ["Ta", 0.3813, 0.3286, 0.5012], ["O", 0.5375, 0.8735, 0.584], ["O", 0.6681, 0.6615, 0.4966], ["Ta", 0.5427, 0.9565, 0.6636], ["O", 0.5454, 0.9754, 0.7411], ["Ti", 0.4168, 0.7593, 0.3105], ["O", 0.9641, 0.0193, 0.4359], ["O", 0.7649, 0.7535, 0.4032], ["O", 0.4273, 0.4636, 0.4464], ["O", 0.2673, 0.5737, 0.3489], ["O", 0.7892, 0.2677, 0.702], ["O", 0.1165, 0.8928, 0.6882], ["Ta", 0.5668, 0.6482, 0.4247], ["O", 0.7883, 0.2777, 0.4474], ["Ta", 0.2507, 0.1354, 0.3067], ["O", 0.5746, 0.4922, 0.2392], ["O", 0.9196, 0.5049, 0.6403], ["O", 0.264, 0.4075, 0.5272], ["Ta", 0.0923, 0.3446, 0.5612], ["O", 0.7741, 0.4058, 0.23], ["Ta", 0.6682, 0.7838, 0.8367], ["Ta", 0.9371, 0.8541, 0.7323], ["O", 0.7924, 0.0358, 0.3779], ["O", 0.6292, 0.359, 0.658], ["Ti", 0.8571, 0.6376, 0.3925], ["O", 0.4377, 0.0512, 0.8621], ["H", 0.3705, 0.2987, 0.2267], ["H", 0.0228, 0.6555, 0.2234], ["H", 0.7144, 0.309, 0.2198], ["H", 0.6407, 0.4604, 0.2306], ["H", 0.6191, 0.5474, 0.8809], ["H", 0.0978, 0.1966, 0.9152], ["H", 0.612, 0.3462, 0.9126], ["H", 0.8817, 0.0281, 0.8848]]}, "definitions": "The barrier for holes is the channel's valence edge less the insulator's, and that for electrons is the insulator's conduction edge less the channel's. By our own rule, the glass's valence edge passes over one filled level for every 20 anions, which in oxides usually puts it 0.2 to 0.7 eV under the highest, and with nitrogen can put it further. Its conduction edge passes over up to as many empty levels that are spread over fewer than ten atoms.", "run_times": ["r²SCAN and HSE06 on the channel in our DFT code, 2 runs (3 to 12 atoms): 8 to 30 s each on 16 vCPUs (AMD EPYC, Intel Xeon).", "melt, quench and vibrations of the glass with PET-MAD, 6 runs (97 atoms): 1,392 to 2,177 s each on 4 vCPUs (AMD EPYC).", "r²SCAN relaxation of the glass in our DFT code, 6 runs (97 atoms): 193 to 1,051 s each on 16 vCPUs (AMD EPYC, Intel Xeon).", "levels of the glass in our DFT code, once with HSE06 and twice with dielectric-dependent PBE0, 6 runs (97 atoms): 262 to 552 s each on 16 vCPUs (AMD EPYC, Intel Xeon).", "melt and quench of the film with PET-MAD, 16 runs (126 atoms): 960 to 2,723 s each on 4 vCPUs (AMD EPYC, Intel Xeon).", "relaxation of the sheet on the film with PET-MAD and D3, 16 runs (162 atoms): 347 to 624 s each on 4 vCPUs (AMD EPYC).", "r²SCAN+rVV10 relaxation of the stack in our DFT code, 16 runs (162 atoms): 69 to 230 s each on 16 vCPUs (AMD EPYC, Intel Xeon)."]}